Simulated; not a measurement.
{"formula": "LaOF", "space_group": "P4/nmm", "property": "point defect", "of": {"defect": "interstitial La"}, "method": {"name": "DD-RSH-CAM supercell at one k-point, with the atoms held where r²SCAN left them after a search in PBEsol, and corrected for its size", "program": "VASP 6.6.1, with our DFT code for the band gap and the permittivities, and pydefect 0.10.1 for the correction", "known_error": "This sort of defect wasn't checked systematically, but donors' levels deeper than 0.1 eV were 0.4 eV from measured ones on average, and anion vacancies' 0.2 eV."}, "notes": ["Charges from +3 to −1 were calculated, in a supercell of 48 atoms whose images lie 10.0 Å apart. There, at one mean-value k-point, away from Γ, VASP relaxed twelve defect structures with PBEsol, and then, with r²SCAN, the best at each charge that the defect held. A relaxation stops, often at its first step in the second functional, once it is predicted to gain under 4 meV more in the first or 8 meV in the second, and that gain is counted. One that runs out of steps may have up to 50 meV left. The size correction (after Kumagai and Oba) uses a static permittivity of 11.1 to 15.7 by axis.", "Each charge's spin was chosen in PBEsol, at a k-point that splits degenerate levels, so a higher one may be the true one. Only its likeliest places were calculated, so a lower one may have been missed. Only the nearest neighbours are listed, so longer bonds may be left out.", "In our tests on nine oxides of Zn, Cd or main-group metals, DD-RSH-CAM's gap was always wider than the measured one, by 0.7 eV on average. So this gap may be too wide, and levels may lie nearer one edge or both than is given.", "The remaining notes are on the crystal's structure and ground state.", "The gap in r²SCAN is typically 20 to 30% too narrow, by our tests."], "caution": "Some of these results are doubtful; see the notes after them.", "structure": {"origin_choice": 2, "cell": {"a": 4.076, "c": 5.827}, "sites": [["La", "2c", 0.25, 0.25, 0.2156], ["O", "2a", 0.75, 0.25, 0], ["F", "2b", 0.75, 0.25, 0.5]], "relaxed_in": "r²SCAN", "starting_structure": "a calculated one from the Materials Project"}, "values": {"host_band_gap_eV": 8.06, "stable_charges": null, "transition_levels": [{"charges": "+3/+2", "above_valence_band_eV": 4.64, "below_conduction_band_eV": 3.42}, {"charges": "+2/+1", "above_valence_band_eV": null, "below_conduction_band_eV": null}, {"charges": "+1/0", "above_valence_band_eV": null, "below_conduction_band_eV": null}, {"charges": "0/-1", "above_valence_band_eV": null, "below_conduction_band_eV": null}]}, "ground_state": {"method": "r²SCAN", "program": "our DFT code", "energy_above_hull_meV_per_atom": 0, "magnetic_order": "none"}, "notes_on_the_results": {"notes": ["VASP then ran DD-RSH-CAM on five of the defect's structures and on the perfect cell, with the atoms held. Those are the states that were stable in r²SCAN or might become so, and the hybrid hasn't tested any other charge. The valence-band top is the perfect cell's highest level, moved by r²SCAN's step from its k-point to the true top, and the gap of 8.1 eV is DD-RSH-CAM's by our DFT code. DD-RSH-CAM's share of exact exchange falls from 100% at short range to 30% at long range, which is the inverse of the crystal's electronic permittivity, and is half way between at 0.3 Å.", "The study in r²SCAN has these doubts. At a charge of +1 the electron settles on La, whose empty 4f levels r²SCAN puts too low, so that charge's energy and levels aren't settled. Whether a charge more negative than +1 is stable isn't known, since that turns on an energy that this method can't give. The hybrid ran only on its structures, so a level beside a charge of +1 isn't settled here either.", "As the Fermi level rises through the gap, the defect's charge seems to go from +3 to +2, then +1, then 0, then −1. (+3/+2) lies 4.64 eV above the valence-band top and 3.42 eV below the conduction-band bottom. (+2/+1) isn't settled, and came out 5.12 eV above the valence-band top and 2.94 eV below the conduction-band bottom. (+1/0) isn't settled, and came out 6.26 eV above the valence-band top and 1.80 eV below the conduction-band bottom. (0/−1) isn't settled, and came out 6.58 eV above the valence-band top and 1.48 eV below the conduction-band bottom.", "Counting from the valence-band top, the study from r²SCAN's energies, in HSE06's gap of 6.4 eV, has (+3/+2) at 3.51 eV; (+2/+1) at 3.85 eV; (+1/0) at 4.84 eV; (0/−1) at 5.04 eV. That puts (+3/+2) 2.86 eV, (+2/+1) 2.51 eV, (+1/0) 1.53 eV and (0/−1) 1.32 eV below HSE06's conduction-band bottom. Not all of that study's levels are settled.", "At a charge of +3, it has 4 O at 2.40 to 2.45 Å and 4 F at 2.47 Å. At a charge of +2, with one unpaired electron and 73% of the atoms' spin on two La, it has 4 O at 2.47 Å, 4 F at 2.50 Å and 1 La at 2.99 Å. At a charge of +1, with two unpaired electrons and 49% of the atoms' spin on one La, it has 4 O at 2.52 Å, 4 F at 2.53 Å and 1 La at 3.01 Å. At a charge of 0, with one unpaired electron and 70% of the atoms' spin on two La, it has 4 O at 2.51 Å, 4 F at 2.55 Å and 1 La at 2.98 Å. At a charge of −1, it has 4 O at 2.51 Å, 4 F at 2.56 Å and 1 La at 2.98 Å.", "Where La has a partly filled d or f shell, its levels are less sure, since its structures and spins are r²SCAN's, and a hybrid too can misplace such a shell. Much of the conduction-band bottom lies on La, whose 4f levels r²SCAN misplaces, so the defect's levels are less sure than usual."]}, "run_times": {"this_property": ["Our DFT code, r²SCAN DFPT permittivity and Born charges with their ground state (6 atoms, 96 k-points, further k-points of its own for the field's response): 10 s on 4 vCPUs (Intel Xeon).", "Our DFT code, RPA@r²SCAN dielectric matrix at one q-point with its ground state (6 atoms, 4 k-points, 869 empty bands, 150 eV screening cutoff): 10 s on 4 vCPUs (AMD EPYC).", "Our DFT code, DD-RSH-CAM single point (6 atoms, 64 k-points): 12 s on 16 vCPUs (AMD EPYC).", "Our DFT code, DD-RSH-CAM's screened stand-in single point with band energies (6 atoms, 64 k-points, bands at 4 k-points): 28 s on 16 vCPUs (AMD EPYC).", "Our DFT code, r²SCAN single point (6 atoms, 96 k-points): 8 s on 4 vCPUs (Intel Xeon).", "Our DFT code, HSE06 single point with band energies (6 atoms, 64 k-points, bands at 4 k-points): 23 s on 16 vCPUs (AMD EPYC).", "Our DFT code, r²SCAN single point with band energies (6 atoms, 245 k-points, bands at 4 k-points): 9 s on 4 vCPUs (Intel Xeon).", "Our DFT code, r²SCAN DFPT Γ-point phonons, permittivity and Born charges with their ground state (6 atoms, 96 k-points, further k-points of its own for the field's response): 34 s on 4 vCPUs (Intel Xeon).", "pydefect, finite-size charge corrections, 19 runs: 2 to 3 s each on 4 vCPUs, summing to 45 s.", "Its runs, timed or not, include those on the perfect crystal, and the semilocal search for the defect's structures."]}}